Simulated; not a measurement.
{"subject": "A step of wet etching: the Al–N bond of AlCl₂(H₂O)–NH₂, attacked in water by HBr, with 3 further water molecules", "context": "The cluster is a free molecule that stands for one site of AlN, with no lattice to hold it. A metal starts with at most four neighbours here, fewer than it has in many solids, and so may react far more easily than its film. Its levels include its uptake of water, which is taken to be fast, so they aren't like for like with a nonmetal's. It can take up only the case's own few waters, which it shares with any second metal, so it may still have too few. The etchant is met in hydrobromic acid. Clusters and etchants are crossed systematically, so this needn't be a workable etch, and one step's rate isn't a film's etch rate.", "cluster_smiles": "[OH2]->[Al:1]([Cl])([Cl])[NH2:2]", "etchant_smiles": "[BrH:3]", "numbered_atoms": "1 is the centre, 2 leaves it, and 3 or an atom like it attacks. Protons on N, O, S and halogens are free to move, so the names are of the starting forms.", "total_charge": 0, "method": {"search": "A learned potential (OrbMol-v2), with a correction for the solvent that we fitted to DFT, searched at random for the complexes, intermediates and saddles, with protons passing directly or by way of the other molecules. It kept only paths on which the named etchant breaks the named bond, though a water may bind the centre too, and which leave the cluster's other bonds whole. So an attack by another of the molecules, on another bond or on a capping group may be faster. Most of that search ran on a quicker network that we taught to copy the potential, which then refined the lowest. A second search tried more of the waters on each metal, and other ways of sharing them and their protons, at the minima and saddles of the likelier paths, and a third did so again at those that then seemed to decide the barrier. DFT converged those that seemed clearly lower, and ωB97M-V chose among them. B3LYP-D4 binds each of a metal's ligands about 10 kJ/mol more weakly than ωB97M-V. That, and its liking for H₃O⁺, were then allowed for in choosing those forms, the paths and the side wells. All structures are closed shells, so no path by way of radicals, or of the solid's own electrons and holes, was searched.", "structures_and_vibrations": "B3LYP-D4 in PySCF, in a C-PCM continuum of water with SMD's radii (but at least 2 Å for metals), then converged the lowest candidates, followed each saddle downhill to both its ends by relaxations in short steps, and gave the vibrations, by differences of its forces. Its basis is def2-SVP on H to F, and def2-TZVP on heavier atoms without the main groups' f functions, with diffuse functions on N, chalcogens and halogens. Every structure, vibration and energy here is from DFT or beyond. ", "energies": "Final energies are single points by PySCF, in the def2-TZVPD basis with density fitting, in SMD's continuum of water at 25 °C, with SMD18's radii for Br and I and at least 2 Å for each metal. Elements past Kr have def2's scalar-relativistic core potentials, and there is no other relativity, no spin–orbit coupling and no counterpoise correction. The second continuum is C-PCM, with 1.2 times the van der Waals radii (1.32 Å for H, and at least 2.4 Å for metals) and no surface tensions. The values in a vacuum are on the same structures. There most ions with two or more negative charges don't bind their last electrons, which only the basis holds in. CCSD(T) is a composite estimate of its basis limit in a vacuum, with ωB97M-V's solvation energy added: Hartree–Fock in quadruple zeta, MP2's correlation extrapolated from triple and quadruple zeta (both by PySCF), and Psi4's DLPNO-CCSD(T) less its local MP2 in triple zeta, with its normal cut-offs, but for a tight one on pairs and looser ones on triples. The bases are jun-cc-pV(n+d)Z for H, B to F and Al to Cl, cc-pwCVnZ for the d block, and aug-cc-pwCVnZ less its highest diffuse shell for the heavier p block, with core potentials from Cu on. The d block's outer cores and the heavier p block's d shells are correlated, and other cores are frozen. On 14 small reactions of ours, the local approximation was 0.014 eV (0.6% of their mean size) from canonical CCSD(T) on average, and at most 0.04 eV (3%), and bound every complex a little too weakly.", "charges_and_bond_orders": "Charges, Wiberg's bond orders (both in intrinsic atomic orbitals) and frontier levels are ωB97M-V's in SMD. Atoms are numbered by their lines in that point's own structure, and angles are in degrees.", "free_energies": "A free energy adds to each method's energy the zero-point and thermal terms of a rigid rotor and harmonic oscillator, with Grimme's free-rotor entropy for soft modes, at 1 mol/L. Each state is the lowest arrangement that was found for it, with no symmetry number or entropy of conformers, so values are for one bond. Changes of conformer and of hydrogen bonds, the moves of protons away from an intermediate's centre or within the reactants' and products' complexes, and a metal's uptake of water are all taken to be fast.", "barriers_and_rates": "The barrier is the largest rise in free energy along the path, from the separate reactants, their complex, or any intermediate that is reached before that rise's top. B3LYP-D4, with estimated thermal terms, judges which minima off the path are so reached. But where such a minimum seemed deep enough to raise the barrier, and its way in lay within about 30 kJ/mol of that top, ωB97M-V at 25 °C settles it for all methods. Every method's barrier is along the path that is lowest by ωB97M-V, which needn't be its own lowest. Rates are Eyring's, with no tunnelling or recrossing. The continuum is that of pure water at 25 °C at every temperature, which is a rough stand-in for a hot or concentrated bath, and its own entropy is counted in the energy. Bringing molecules together costs a gas's entropy here, so a barrier from the separate reactants probably grows too fast with temperature, by roughly 15 kJ/mol in 100 K, and these rates give no reliable activation energy."}, "known_errors": "These calculations missed their check against measurements, in every method. On 31 measured rates of molecules in water, ωB97M-V's barriers are 13 kJ/mol (17%) off on average, which is over a hundredfold in rate. It orders 49 of 53 clearly different pairs of molecules' rates rightly, but its differences are about as far off as the measured ones are large. Against 19 etch rates of Si, Ge and their compounds, each taken as one site's barrier, it's 27 kJ/mol (30%) off, and orders only 16 of 21 clear pairs rightly, so it doesn't predict selectivities. Its 22 activation energies are 30 kJ/mol (51%) too low on average. No molecule tested an oxidation, fluoride's attack on Si, or any bond of Si or Ge but Si–O, and nothing tested HfO₂, ZrO₂, a low-k film or any III–V compound but AlN. For metals, ωB97M-V's barriers are 15 kJ/mol (29%) too low on average for eight exchanges on dissolved Al and Ga. Against nine etch rates of metals' oxides they are 44 (54%) too low, and order only 8 of 14 clear pairs rightly. In our own tests, three new searches in place of the one, with an earlier and less thorough way of following them up, moved 102 barriers by 4 kJ/mol (6%) on average, 13 of them by over 10, and by at most 26. Converging and vibrating the structures again in a triple-zeta basis on every atom moved 21 smaller cases' barriers by 1.2 kJ/mol (1.4%) on average, and by at most 4. The forces leave out the grid's response. Adding it, on a finer grid, moved 34 structures' free energies by 0.3 kJ/mol on average (0.4% of a typical barrier), and by at most 3.", "separate_reactants": {"about": "The zero of every level is the cluster alone at 1 mol/L, and the etchant together with its waters at 1 mol/L, each in the continuum. That leaves out the coming together of Br⁻ and H₃O⁺ from a dilute bath, whose free energy is +25 kJ/mol by ωB97M-V at 1 mol/L, from three waters round each. The cluster's form has NH₃(Al) and OH(Al) in place of the named form's NH₂(Al) and OH₂(Al), since none was found that is clearly lower by ωB97M-V. Its metal has taken up no more water there, so the other levels include any that it then binds.", "cluster": {"centre": "Al2", "centre's_charge": 1.27, "centre's_neighbours": [{"atoms": "Al2–N1", "group": "NH₃, which leaves", "length_ang": 1.938, "bond_order": 0.41, "charge": -0.83, "hydrogen_bonds_accepted": 0}, {"atoms": "Al2–O3", "group": "OH", "length_ang": 1.726, "bond_order": 0.66, "charge": -0.99, "hydrogen_bonds_accepted": 0, "angle_from_the_leaving_atom": 103}, {"atoms": "Al2–Cl4", "group": "Cl", "length_ang": 2.162, "bond_order": 0.79, "charge": -0.48, "hydrogen_bonds_accepted": 0, "angle_from_the_leaving_atom": 106}, {"atoms": "Al2–Cl5", "group": "Cl", "length_ang": 2.162, "bond_order": 0.79, "charge": -0.48, "hydrogen_bonds_accepted": 0, "angle_from_the_leaving_atom": 106}], "highest_filled_eV": -10.647, "lowest_empty_eV": 0.465}, "etchant_with_its_waters": {"molecules": "Br⁻ + H₃O⁺ + 2 H₂O", "highest_filled_eV": -9.061}}, "mechanism": "binding first: the metal takes a new group, beside its waters or in place of one, and the bond breaks afterwards", "lowest_path_found": [{"point": "the reactants' complex", "molecules": "AlH₉NO₃Cl₂⁺ + Br⁻ + H₂O", "free_energy_at_25_C_kJ_per_mol": {"ωB97M-V": -42.9, "PBE0-D3(BJ)": -31.2, "r²SCAN-D4": -35.0, "LC-ωPBE-D3(BJ)": -38.8, "ωB97M-V in C-PCM": -53.9}, "energy_without_thermal_terms_by_ωB97M-V_kJ_per_mol": -107.1, "centre": "Al2", "centre's_charge": 1.21, "centre's_neighbours": [{"atoms": "Al2–N5", "group": "NH₃, which leaves", "length_ang": 2.002, "bond_order": 0.38, "charge": -0.81, "hydrogen_bonds_accepted": 0}, {"atoms": "Al2–O1", "group": "OH₂", "length_ang": 1.97, "bond_order": 0.33, "charge": -0.7, "hydrogen_bonds_accepted": 0, "angle_from_the_leaving_atom": 89}, {"atoms": "Al2–Cl3", "group": "Cl", "length_ang": 2.285, "bond_order": 0.65, "charge": -0.56, "hydrogen_bonds_accepted": 0, "angle_from_the_leaving_atom": 91}, {"atoms": "Al2–Cl4", "group": "Cl", "length_ang": 2.286, "bond_order": 0.65, "charge": -0.56, "hydrogen_bonds_accepted": 0, "angle_from_the_leaving_atom": 92}, {"atoms": "Al2–O7", "group": "OH₂", "length_ang": 1.933, "bond_order": 0.37, "charge": -0.72, "hydrogen_bonds_accepted": 0, "angle_from_the_leaving_atom": 175}, {"atoms": "Al2–O8", "group": "OH₂", "length_ang": 1.997, "bond_order": 0.32, "charge": -0.7, "hydrogen_bonds_accepted": 0, "angle_from_the_leaving_atom": 87}]}, {"point": "saddle 1", "what": "Between the two ends of its descents, Al2–Br6 forms.", "unstable_mode_per_cm": "38i", "that_mode_mostly_changes": ["Al2–Br6"], "free_energy_at_25_C_kJ_per_mol": {"ωB97M-V": -8.7, "PBE0-D3(BJ)": 3.2, "r²SCAN-D4": 2.2, "LC-ωPBE-D3(BJ)": -5.9, "ωB97M-V in C-PCM": -18.2}, "energy_without_thermal_terms_by_ωB97M-V_kJ_per_mol": -68.3, "centre": "Al2", "centre's_charge": 1.12, "centre's_neighbours": [{"atoms": "Al2–N5", "group": "NH₃, which leaves", "length_ang": 1.991, "bond_order": 0.39, "charge": -0.81, "hydrogen_bonds_accepted": 0}, {"atoms": "Al2–O1", "group": "OH₂", "length_ang": 1.929, "bond_order": 0.35, "charge": -0.73, "hydrogen_bonds_accepted": 0, "angle_from_the_leaving_atom": 89}, {"atoms": "Al2–Cl3", "group": "Cl", "length_ang": 2.262, "bond_order": 0.67, "charge": -0.54, "hydrogen_bonds_accepted": 0, "angle_from_the_leaving_atom": 91}, {"atoms": "Al2–Cl4", "group": "Cl", "length_ang": 2.242, "bond_order": 0.68, "charge": -0.54, "hydrogen_bonds_accepted": 0, "angle_from_the_leaving_atom": 96}, {"atoms": "Al2–Br6", "group": "Br", "length_ang": 2.971, "bond_order": 0.33, "charge": -0.69, "hydrogen_bonds_accepted": 1, "angle_from_the_leaving_atom": 81}, {"atoms": "Al2–O8", "group": "OH₂", "length_ang": 1.918, "bond_order": 0.38, "charge": -0.71, "hydrogen_bonds_accepted": 0, "angle_from_the_leaving_atom": 167}]}, {"point": "intermediate 1", "what": "an intermediate with the bond whole, and a new group other than water on the metal", "molecules": "AlH₇NO₂BrCl₂ + 2 H₂O", "free_energy_at_25_C_kJ_per_mol": {"ωB97M-V": -11.8, "PBE0-D3(BJ)": 1.8, "r²SCAN-D4": 2.0, "LC-ωPBE-D3(BJ)": -8.7, "ωB97M-V in C-PCM": -26.5}, "energy_without_thermal_terms_by_ωB97M-V_kJ_per_mol": -74.6, "centre": "Al2", "centre's_charge": 1.07, "centre's_neighbours": [{"atoms": "Al2–N5", "group": "NH₃, which leaves", "length_ang": 2.005, "bond_order": 0.38, "charge": -0.8, "hydrogen_bonds_accepted": 0}, {"atoms": "Al2–O1", "group": "OH₂", "length_ang": 1.935, "bond_order": 0.36, "charge": -0.72, "hydrogen_bonds_accepted": 0, "angle_from_the_leaving_atom": 175}, {"atoms": "Al2–Cl3", "group": "Cl", "length_ang": 2.287, "bond_order": 0.62, "charge": -0.57, "hydrogen_bonds_accepted": 0, "angle_from_the_leaving_atom": 93}, {"atoms": "Al2–Cl4", "group": "Cl", "length_ang": 2.286, "bond_order": 0.64, "charge": -0.56, "hydrogen_bonds_accepted": 0, "angle_from_the_leaving_atom": 90}, {"atoms": "Al2–Br6", "group": "Br", "length_ang": 2.635, "bond_order": 0.52, "charge": -0.61, "hydrogen_bonds_accepted": 0, "angle_from_the_leaving_atom": 88}, {"atoms": "Al2–O8", "group": "OH₂", "length_ang": 1.978, "bond_order": 0.33, "charge": -0.72, "hydrogen_bonds_accepted": 0, "angle_from_the_leaving_atom": 88}]}, {"point": "saddle 2", "what": "Between the two ends of its descents, Al2–N5 breaks and H10 moves from O1 to N5.", "unstable_mode_per_cm": "184i", "that_mode_mostly_changes": ["N5–H10", "Al2–N5"], "free_energy_at_25_C_kJ_per_mol": {"ωB97M-V": 50.1, "PBE0-D3(BJ)": 61.2, "r²SCAN-D4": 62.5, "LC-ωPBE-D3(BJ)": 54.8, "ωB97M-V in C-PCM": 39.8}, "energy_without_thermal_terms_by_ωB97M-V_kJ_per_mol": -4.5, "centre": "Al2", "centre's_charge": 1.03, "centre's_neighbours": [{"atoms": "Al2–N5", "group": "NH₃, which leaves", "length_ang": 2.875, "bond_order": 0.11, "charge": -0.83, "hydrogen_bonds_accepted": 1}, {"atoms": "Al2–O1", "group": "OH₂", "length_ang": 1.902, "bond_order": 0.36, "charge": -0.74, "hydrogen_bonds_accepted": 0, "angle_from_the_leaving_atom": 68}, {"atoms": "Al2–Cl3", "group": "Cl", "length_ang": 2.254, "bond_order": 0.68, "charge": -0.53, "hydrogen_bonds_accepted": 0, "angle_from_the_leaving_atom": 83}, {"atoms": "Al2–Cl4", "group": "Cl", "length_ang": 2.207, "bond_order": 0.72, "charge": -0.51, "hydrogen_bonds_accepted": 0, "angle_from_the_leaving_atom": 168}, {"atoms": "Al2–Br6", "group": "Br", "length_ang": 2.467, "bond_order": 0.68, "charge": -0.51, "hydrogen_bonds_accepted": 0, "angle_from_the_leaving_atom": 83}, {"atoms": "Al2–O8", "group": "OH₂", "length_ang": 1.963, "bond_order": 0.34, "charge": -0.72, "hydrogen_bonds_accepted": 0, "angle_from_the_leaving_atom": 79}], "other_changing_bonds": [{"atoms": "N5–H10", "length_ang": 1.973, "bond_order": 0.06}], "other_imaginary_modes_counted_as_real_per_cm": ["10i"]}, {"point": "the products' complex", "molecules": "AlHOBrCl₂⁻ + NH₄⁺ + 3 H₂O", "free_energy_at_25_C_kJ_per_mol": {"ωB97M-V": -9.8, "PBE0-D3(BJ)": -10.6, "r²SCAN-D4": -6.1, "LC-ωPBE-D3(BJ)": -12.6, "ωB97M-V in C-PCM": -17.7}, "energy_without_thermal_terms_by_ωB97M-V_kJ_per_mol": -62.9, "centre": "Al2", "centre's_charge": 1.04, "centre's_neighbours": [{"atoms": "Al2–N5", "group": "NH₄, which leaves", "length_ang": 4.668, "bond_order": 0, "charge": -0.62, "hydrogen_bonds_accepted": 0}, {"atoms": "Al2–O1", "group": "OH", "length_ang": 1.757, "bond_order": 0.55, "charge": -0.91, "hydrogen_bonds_accepted": 2}, {"atoms": "Al2–Cl3", "group": "Cl", "length_ang": 2.169, "bond_order": 0.77, "charge": -0.48, "hydrogen_bonds_accepted": 0}, {"atoms": "Al2–Cl4", "group": "Cl", "length_ang": 2.165, "bond_order": 0.77, "charge": -0.48, "hydrogen_bonds_accepted": 0}, {"atoms": "Al2–Br6", "group": "Br", "length_ang": 2.343, "bond_order": 0.81, "charge": -0.44, "hydrogen_bonds_accepted": 0}]}], "barrier": {"at_25_C_kJ_per_mol": {"ωB97M-V": 93.0, "PBE0-D3(BJ)": 92.3, "r²SCAN-D4": 97.5, "LC-ωPBE-D3(BJ)": 93.6, "ωB97M-V in C-PCM": 93.7}, "range_over_the_methods_kJ_per_mol": 5.2, "that_range_as_percent_of_ωB97M-V's_barrier": 6, "by_ωB97M-V_it_runs": "from the reactants' complex to saddle 2", "its_parts_by_ωB97M-V_kJ_per_mol": {"energy_in_a_vacuum": 126.8, "the_continuum": -24.2, "zero_point_energy": -7.0, "thermal_enthalpy": 1.6, "minus_T_times_entropy": -4.1}, "the_same_rise_by_the_structures'_B3LYP-D4_kJ_per_mol": 91.1}, "rates": [{"celsius": 25, "barrier_by_ωB97M-V_kJ_per_mol": 93.0, "log10_of_the_rate_per_second_with_1_mol_per_L_of_etchant_with_its_parts_together": {"ωB97M-V": -3.5, "PBE0-D3(BJ)": -3.4, "r²SCAN-D4": -4.3, "LC-ωPBE-D3(BJ)": -3.6, "ωB97M-V in C-PCM": -3.6}}, {"celsius": 80, "barrier_by_ωB97M-V_kJ_per_mol": 92.6, "log10_of_the_rate_per_second_with_1_mol_per_L_of_etchant_with_its_parts_together": {"ωB97M-V": -0.8, "PBE0-D3(BJ)": -0.7, "r²SCAN-D4": -1.5, "LC-ωPBE-D3(BJ)": -0.9, "ωB97M-V in C-PCM": -0.9}}], "net_reaction": {"about": "That bond's reaction with the neutral reagent, between separate molecules in the continuum with no explicit water, each at 1 mol/L but for water, which is pure. The form of [NH2][Al](<-[OH2])([Cl])[Cl] that is used has NH₃(Al) and OH(Al) in place of the named form's NH₂(Al) and OH₂(Al), since none was found that is clearly lower by ωB97M-V. Against eight measured equilibria, ωB97M-V's net reactions are 28 kJ/mol (109%) too favourable for the four in which HF replaces a borate's OH, and 6 (47%) off on average for the rest.", "smiles": "Br + [NH2][Al](<-[OH2])([Cl])[Cl] >> N + [OH2]->[Al]([Cl])([Cl])[Br]", "free_energy_at_25_C_kJ_per_mol": {"ωB97M-V": 7.8, "PBE0-D3(BJ)": 6.6, "r²SCAN-D4": 10.8, "LC-ωPBE-D3(BJ)": 10.4, "CCSD(T)": 6.5, "ωB97M-V in C-PCM": 16.2}, "energy_without_thermal_terms_by_ωB97M-V_kJ_per_mol": 6.2}, "starts_in_the_search": 10306, "series": ["AlCl₂(H₂O) bound to an element of group V, in which what changes is the group that leaves", "AlCl₂(H₂O)–NH₂ with each etchant"], "structures_ang": {"the separate cluster": ["N 1.136 0.168 0.560", "Al -0.646 -0.228 -0.090", "O -0.707 0.597 -1.605", "Cl -1.999 0.516 1.423", "Cl -0.759 -2.384 -0.210", "H 1.861 -0.151 -0.095", "H 1.346 -0.273 1.464", "H 1.283 1.177 0.685", "H -1.516 0.578 -2.133"], "the reactants' complex": ["O 0.900 0.091 -1.233", "Al 0.850 -0.120 0.725", "Cl 2.902 0.878 0.832", "Cl 0.523 -0.426 2.967", "N 1.696 -1.923 0.519", "Br -1.904 -0.662 -2.660", "O -0.070 1.579 0.795", "O -0.901 -1.025 0.404", "O -1.984 2.143 -0.890", "H 0.103 -0.073 -1.803", "H 1.341 0.885 -1.578", "H 2.427 -2.082 1.218", "H 1.022 -2.688 0.620", "H -2.841 2.266 -0.450", "H -0.832 1.781 0.159", "H -0.336 1.884 1.677", "H -1.597 -0.841 1.056", "H -1.334 -0.985 -0.489", "H -2.106 1.360 -1.472", "H 2.140 -2.042 -0.396"], "saddle 1": ["O -0.451 -0.499 -0.880", "Al -0.903 0.307 0.813", "Cl -1.203 1.681 2.585", "Cl -1.647 -1.629 1.667", "N -2.650 0.857 0.032", "Br 0.046 2.590 -0.834", "O 1.379 -2.359 -0.937", "O 0.938 0.086 1.305", "O 2.715 0.661 -0.501", "H 0.245 -1.234 -0.899", "H -0.176 0.175 -1.531", "H -3.412 0.760 0.709", "H -2.909 0.299 -0.788", "H 1.206 0.536 2.123", "H 1.840 -2.383 -0.082", "H 2.160 1.362 -0.905", "H 1.016 -3.252 -1.050", "H 1.672 0.241 0.620", "H 2.776 -0.033 -1.178", "H -2.642 1.836 -0.269"], "intermediate 1": ["O -0.333 -1.712 0.660", "Al -1.066 0.071 0.824", "Cl -1.666 0.105 -1.382", "Cl -3.026 -0.764 1.652", "N -1.722 1.940 1.135", "Br 0.059 0.145 3.206", "O 1.744 0.311 -2.112", "O 0.671 0.847 0.283", "O 1.495 -2.247 -1.111", "H 0.380 -1.914 -0.036", "H -0.019 -2.082 1.502", "H -1.920 2.119 2.124", "H -1.045 2.647 0.836", "H 1.376 0.758 0.946", "H 2.609 0.703 -2.314", "H 1.644 -1.402 -1.595", "H 1.164 0.560 -2.849", "H 1.068 0.665 -0.614", "H 1.176 -2.875 -1.777", "H -2.589 2.126 0.623"], "saddle 2": ["O 0.323 -1.376 0.267", "Al -1.160 -0.420 0.977", "Cl -1.492 -2.068 2.478", "Cl -2.714 -0.865 -0.527", "N 1.239 0.027 2.496", "Br -2.091 1.293 2.489", "O -0.263 1.183 -2.629", "O -0.409 1.128 0.031", "O 1.159 -1.121 -2.180", "H 1.039 -1.082 0.877", "H 2.168 -0.381 2.637", "H 0.736 -0.108 3.375", "H 1.380 1.033 2.387", "H -0.350 1.137 -0.969", "H 0.668 -0.336 -2.515", "H -1.130 1.137 -3.065", "H -0.794 1.980 0.299", "H 0.178 1.962 -3.006", "H 0.869 -1.865 -2.731", "H 0.644 -1.258 -0.690"], "the products' complex": ["O -0.368 1.418 1.259", "Al 1.076 2.228 0.671", "Cl 2.398 2.758 2.306", "Cl 2.071 0.836 -0.656", "N -0.408 -1.224 -2.098", "Br 0.508 4.168 -0.513", "O -0.112 -1.173 2.104", "O 0.678 -2.718 0.006", "O -2.028 0.629 -0.770", "H -0.901 1.885 1.919", "H -0.181 -0.225 1.825", "H -0.971 -1.825 -2.708", "H 0.316 -0.766 -2.661", "H -1.023 -0.495 -1.654", "H 0.450 -2.164 0.797", "H 0.503 -1.170 2.853", "H 1.647 -2.730 -0.022", "H 0.041 -1.803 -1.345", "H -2.239 1.422 -1.286", "H -1.456 0.951 -0.028"]}, "run_times": ["search by a learned potential (OrbMol-v2) plus a model of solvation, 8 runs (9 to 20 atoms): 17 to 1,256 s each on 16 vCPUs (AMD EPYC, Intel Xeon).", "convergence of saddles, with the descents to their ends, by B3LYP-D4 in C-PCM water, in PySCF, 3 runs (20 atoms): 503 to 551 s each on 8 vCPUs (AMD EPYC, Intel Xeon).", "relaxation of the lowest candidates by B3LYP-D4 in C-PCM water, in PySCF, 3 runs (20 atoms): 351 to 413 s each on 8 vCPUs (AMD EPYC, Intel Xeon).", "vibrations by B3LYP-D4 in C-PCM water, in PySCF, 6 runs (20 atoms): 484 to 742 s each on 16 vCPUs (AMD EPYC, Intel Xeon).", "def2-TZVPD single points in PySCF, in four functionals in SMD water, and in ωB97M-V also in C-PCM and a vacuum, 11 runs (2 to 20 atoms): 14 to 571 s each on 4 vCPUs (AMD EPYC, Intel Xeon).", "search by a learned potential (OrbMol-v2) plus a model of solvation, 4 runs (2 to 9 atoms): 14 to 181 s each on 4 vCPUs (AMD EPYC).", "relaxation of the lowest candidates by B3LYP-D4 in C-PCM water, in PySCF, 5 runs (2 to 11 atoms): 16 to 141 s each on 4 vCPUs (AMD EPYC, Intel Xeon).", "vibrations by B3LYP-D4 in C-PCM water, in PySCF, 5 runs (2 to 11 atoms): 7 to 268 s each on 4 vCPUs (AMD EPYC, Intel Xeon)."]}